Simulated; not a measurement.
{"formula": "LaY2Pd", "space_group": "P4/mmm", "property": "electric field gradients and quadrupole couplings", "method": {"name": "r²SCAN", "program": "our DFT code", "known_error": "These runs use our DFT code's usual PAW data, as the ground state did."}, "notes": ["The gradients are for atoms at rest. Vzz is the tensor's principal value of largest size. A coupling is the size of eQVzz/h, for the isotope's tabulated quadrupole moment Q (Stone, IAEA, INDC(NDS)-0833, 2021).", "The gradients are those of the magnetic state, whose order, uneven filling of the orbitals or slight distortion can give a site a gradient or an asymmetry that the structure's symmetry forbids. Where it makes a site's atoms differ, the largest is given. An NQR line leaves out the hyperfine field of that order, which would split it."], "caution": "Some of these results are doubtful; see the notes after them.", "structure": {"cell": {"a": 3.606, "c": 8.658}, "sites": [["La", "1a", 0, 0, 0], ["Y", "2h", 0.5, 0.5, 0.3083], ["Pd", "1b", 0, 0, 0.5]], "relaxed_in": "r²SCAN", "starting_structure": "a calculated one from the Alexandria database"}, "values": {"sites": {"La": {"Vzz_1e21_V_per_m2": -2.61, "asymmetry": 0.0, "Vzz_axis": "along c", "isotope": "139La", "quadrupole_coupling_size_MHz": 13.0, "highest_NQR_line_MHz": 2.78}, "Y": {"Vzz_1e21_V_per_m2": 3.48, "asymmetry": 0.0}, "Pd": {"Vzz_1e21_V_per_m2": -1.47, "asymmetry": 0.0, "isotope": "105Pd", "quadrupole_coupling_size_MHz": 23.4, "highest_NQR_line_MHz": 7.03}}}, "ground_state": {"method": "r²SCAN", "program": "our DFT code", "energy_above_hull_meV_per_atom": null, "magnetic_order": "antiferromagnetic"}, "notes_on_the_results": {"notes": ["The gradient at Pd is what is left of large parts that cancel. In our repeats of gradients over 0.3 × 10²¹ V/m² that passed our other checks, our DFT code's and VASP's sizes differed by over a quarter at 3 of 36 sites of Pd.", "At Y and Pd, a coarser mesh of k-points may change the gradient by up to a quarter, or by 0.04 × 10²¹ V/m² where it is small.", "The remaining notes are on the crystal's structure and ground state.", "DFT often gives a metal weak moments that the real one lacks, so this one's may not be real.", "We don't give the energy above the hull, which is in doubt."]}, "run_times": {"this_property": ["Our DFT code, r²SCAN single point with electric field gradients (4 atoms, 8,712 k-points, spin-polarised): 3.8 min on 16 vCPUs (Intel Xeon).", "Our DFT code, r²SCAN single point with electric field gradients on a coarser k-mesh as a check (4 atoms, 3,468 k-points, spin-polarised): 3.3 min on 4 vCPUs (Intel Xeon).", "Together these used 75 vCPU-minutes."]}}